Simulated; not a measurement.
{"formula": "La2Ag2Ti3O10", "space_group": "I4/mmm", "property": "refractive index and optical absorption", "method": {"name": "r²SCAN by independent particles, moved to HSE06's gap, without excitons, local fields, phonons or spin–orbit coupling", "program": "dft", "known_error": "In our tests on 54 crystals with direct gaps over 1.2 eV, it missed the refractive index measured below the gap by 3% on average, while Abbe numbers were about a quarter too high, and absorption near the edge was often only half the measured."}, "notes": ["r²SCAN misplaces the f levels of La, so the transitions from or to them are unreliable.", "The onsets share the error of HSE06's gap. In our tests on 25 oxides of early transition metals to which it gave 2 to 4 eV, HSE06 missed the measured gap, mostly an edge of absorption, by 0.4 eV on average, and was usually too wide.", "The remaining notes are on the crystal's structure and ground state.", "r²SCAN puts Cu's and Ag's filled d levels too high, so such a compound's gap is typically 0.8 to 1.5 eV too narrow, and can close."], "structure": {"cell": {"a": 3.837, "c": 28.821}, "sites": [["Ag", "4e", 0, 0, 0.2869], ["La", "4e", 0, 0, 0.4253], ["Ti", "2a", 0, 0, 0], ["Ti", "4e", 0, 0, 0.1474], ["O", "4c", 0, 0.5, 0], ["O", "4e", 0, 0, 0.067], ["O", "4e", 0, 0, 0.2081], ["O", "8g", 0, 0.5, 0.1322]], "relaxed_in": "r²SCAN", "starting_structure": "a measured one from the Crystallography Open Database"}, "values": {"refractive_index_at_long_wavelengths": 2.24, "electronic_permittivity": 5.01, "refractive_index_at_589_nm": 2.31, "refractive_index_at_589_nm_by_polarisation": {"across c": 2.28, "along c": 2.36}, "birefringence_at_long_wavelengths": 0.07, "birefringence_at_589_nm": 0.074, "abbe_number": 25, "onset_of_direct_absorption_at_1_per_μm_eV": 4.09, "onset_above_band_gap_eV": 0.74, "onset_of_direct_absorption_at_10_per_μm_eV": 4.55, "direct_absorption_at_589_nm_per_μm": 0, "efficiency_of_an_ideal_solar_cell_0.5_μm_thick_by_direct_absorption_percent": 0.0}, "ground_state": {"method": "r²SCAN", "program": "dft", "energy_above_hull_meV_per_atom": 38, "magnetic_order": "none"}, "notes_on_the_results": {"notes": ["Every transition is moved up by 1.21 eV, which makes the least direct gap 3.73 eV, as in HSE06. The band gap in HSE06 is 3.36 eV, and without phonons nothing is absorbed between the two.", "The transition across r²SCAN's least direct gap, at Γ, is forbidden or nearly so: its Kane energy 2|p|²/m is under 0.01 eV. The first transition at that point whose mean Kane energy is 1 eV or more lies 0.84 eV higher.", "Direct absorption that is under 1 per μm, but can still matter in a thick piece, begins at the least direct gap of 3.73 eV.", "Some polarisation reaches 1 per μm at 4.08 eV, and at 4.25 eV all of them do, a spread of 0.17 eV. By axis, it is first reached at 4.25 eV across c and 4.08 eV along c.", "Up to 11 eV, the mean ε₂, smoothed, has peaks of 7.2 at 6.2 eV, 6.0 at 7.8 eV and 6.0 at 10.0 eV."]}, "run_times": {"this_property": ["HSE06 single point with band energies (17 atoms, 49 k-points, bands at 3 k-points): 61 s on 16 vCPUs (AMD EPYC).", "r²SCAN single point with independent-particle optics, 2 runs (17 atoms, 81 k-points): 27 s (1 k-point for the optics, 66 empty bands) and 6.0 min (87 empty bands) on 4 vCPUs (Intel Xeon).", "Together these used 42 vCPU-minutes."]}}